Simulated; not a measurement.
{"material": "RhAs on ZnTe(110)", "family": "metallic compounds on III–V and II–VI semiconductors", "design": {"semiconductor": "ZnTe", "face": "(110)", "contact": "RhAs"}, "name": "RhAs on ZnTe(110)", "semiconductor": "ZnTe", "semiconductor_face": "(110)", "contact": "RhAs", "contact_structure": "relaxed from COD 9017395", "contact_space_group": "Pnma", "spin": "none, so any magnetic order is left out", "terminating_element": null, "segregated_element": null, "method": "Periodic cells of alternating semiconductor and contact, each with two interfaces and its own orientation of the contact, which takes the strain. The learned potential PET-MAD chose each cell's endings and arrangement. Our DFT code then relaxed all but the semiconductor's middle in r²SCAN (PAW, 480 eV). A barrier joins r²SCAN's Fermi level to the bulk's HSE06 band edges through the electrostatic potential in that middle, with spin–orbit coupling in the valence edge. It and the interface energy are means of the cell's two interfaces. The interface energy is against the bulk semiconductor and the strained contact, whose strain energy is the learned potential's, at the chemical potentials given, which are in the middle of any range that is left free, and against the pure element for any added atoms. That with no reservoir has each cell at the potentials that favour it least, of those that the two crystals allow. A relaxation has settled once its forces are under 0.12 eV/Å and the next step promises under 0.03 eV, or once they are under 0.35 eV/Å and two steps have gained under 0.03 eV.", "check_against_measurements": {"summary": "This method failed its comparison with measurements on such contacts. Against 47 published barriers of cleanly laid contacts on III–V crystals, nearly all pure metals and two on an antimony-covered face, it was 0.30 eV off (root mean square), and 0.19 eV too low on average. The difference between two contacts on one crystal was 0.22 eV off, which is worse than the 0.17 eV of predicting none, though the difference between two semiconductors under one metal did beat that. These compounds, the ordered alloys and interface energies are unchecked. So these values are this method's, and aren't known to be a real contact's.", "properties": {}}, "notes": ["arsenic's chemical potential is against its layers as r²SCAN relaxed them, which lie much further apart than in grey arsenic", "every interface is clean and at 0 K; the search lets the outer 3 to 4 Å of each crystal mix, which for a reactive metal can take up most or all of the contact, as that may be only 11 Å thick", "the search is short and can miss the lowest arrangement, and the barriers have no image lowering or band bending", "the k-mesh is shifted to leave out the zone's centre, so states at a band's very edge aren't sampled; a negative barrier means that the Fermi level lies in the band, and its size is rough", "VASP supplied the band edges' small steps from the k-mesh to the true extrema, and the spin–orbit shift", "the comparison with measurements above has no II–VI crystal; in a separate one, electron barriers on ZnS, ZnTe and CdTe were nearly 0.4 eV too low"], "electron_barrier_eV": 1.14, "hole_barrier_eV": 0.82, "hse06_band_gap_eV": 1.96, "interface_energy_J_per_m2": 0.86, "interface_energy_with_no_reservoir_J_per_m2": 1.03, "values_are": "means over the cells", "cells_without_a_result": 0, "barrier_standard_error_eV": 0.13, "barrier_standard_error_is": "from these cells' scatter", "chemical_potentials_against_the_elements_eV": {"Zn": -0.57, "Te": -0.57, "Rh": -0.52, "As": -0.52}, "cells": [{"contact_face": "(110)", "contact_strains_percent": [0.4, -3.6], "area_angstrom2": 79.3, "formula": "As32Rh30Te36Zn35", "electron_barrier_eV": 1.48, "hole_barrier_eV": 0.48, "interface_energy_J_per_m2": 0.78, "k_mesh": [4, 2, 1], "largest_force_eV_per_angstrom": 0.093, "relaxation_settled": true, "thickest_mixed_layer_angstrom": 0.0, "contact_atoms": 62, "contact_atoms_over_3.6_angstrom_from_the_semiconductors": 40, "structure_from_the_learned_potential": {"lattice_angstrom": [[0.0, 6.115, 0.0], [-12.971, 0.0, 0.0], [5.401, 0.013, 38.182]], "species": ["Rh", "Rh", "Rh", "Rh", "As", "As", "As", "As", "Rh", "Rh", "Rh", "Rh", "As", "As", "As", "As", "Rh", "Rh", "Zn", "Te", "Te", "Te", "Zn", "Te", "Te", "Zn", "Zn", "Zn", "Te", "Zn", "Zn", "Te", "Te", "Zn", "Te", "Te", "Te", "Te", "Zn", "Zn", "Zn", "Te", "Te", "Te", "Zn", "Zn", "Zn", "Te", "Te", "Te", "Zn", "Zn", "Zn", "Te", "Te", "Te", "Zn", "Zn", "Zn", "Te", "Te", "Te", "Zn", "Zn", "Zn", "Te", "Te", "Te", "Zn", "Zn", "Zn", "Te", "Zn", "Te", "Zn", "Te", "Zn", "Zn", "Te", "Te", "Zn", "Zn", "Te", "Te", "Zn", "Zn", "Te", "Te", "Zn", "Rh", "As", "As", "As", "As", "Rh", "Rh", "Rh", "As", "As", "As", "As", "Rh", "Rh", "Rh", "Rh", "As", "As", "As", "As", "Rh", "Rh", "Rh", "Rh", "As", "As", "As", "As", "Rh", "Rh", "Rh", "Rh", "As", "As", "As", "As", "Rh", "Rh", "Rh", "Rh", "As", "As", "As", "As"], "cartesian_positions_angstrom": [[-6.216, 0.067, -16.014], [-3.077, 3.072, -15.841], [-12.677, 0.024, -15.861], [-9.429, 3.164, -15.783], [-10.392, 0.746, -15.34], [-4.025, 0.764, -15.108], [-7.592, 1.784, -14.954], [-1.151, 1.751, -14.894], [-2.099, 5.562, -14.551], [-8.506, 5.623, -14.525], [-11.762, 2.473, -14.401], [-5.42, 2.621, -14.136], [-6.283, 4.918, -13.791], [-12.526, 4.85, -13.751], [-9.988, 4.081, -13.467], [-3.442, 3.942, -13.385], [-1.232, 3.238, -13.074], [-4.405, 6.136, -12.742], [-8.667, 0.202, -12.037], [-11.014, 1.508, -11.856], [-6.361, 1.642, -11.814], [-2.239, 1.289, -11.628], [-0.057, 5.978, -11.568], [-4.312, 4.742, -9.913], [-8.634, 4.653, -9.856], [-10.766, 3.07, -9.717], [-6.392, 3.209, -9.676], [-2.336, 3.044, -9.619], [-0.051, 4.416, -9.542], [-4.347, 6.08, -7.614], [-8.624, 6.093, -7.609], [-6.483, 1.559, -7.593], [-10.78, 1.513, -7.568], [-12.966, 0.024, -7.534], [-2.192, 1.494, -7.501], [0.0, 4.586, -5.405], [-8.647, 4.586, -5.405], [-4.324, 4.586, -5.405], [-10.809, 3.057, -5.405], [-6.486, 3.057, -5.405], [-2.162, 3.057, -5.405], [-10.809, 1.529, -3.243], [-6.486, 1.529, -3.243], [-2.162, 1.529, -3.243], [-8.647, 0.0, -3.243], [-4.324, 0.0, -3.243], [0.0, 0.0, -3.243], [-8.647, 4.586, -1.081], [-4.324, 4.586, -1.081], [0.0, 4.586, -1.081], [-6.486, 3.057, -1.081], [-2.162, 3.057, -1.081], [-10.809, 3.057, -1.081], [-6.486, 1.529, 1.081], [-2.162, 1.529, 1.081], [-10.809, 1.529, 1.081], [-4.324, 0.0, 1.081], [0.0, 0.0, 1.081], [-8.647, 0.0, 1.081], [-4.324, 4.586, 3.243], [0.0, 4.586, 3.243], [-8.647, 4.586, 3.243], [-2.162, 3.057, 3.243], [-10.809, 3.057, 3.243], [-6.486, 3.057, 3.243], [-2.162, 1.529, 5.405], [-10.809, 1.529, 5.405], [-6.486, 1.529, 5.405], [0.0, 0.0, 5.405], [-8.647, 0.0, 5.405], [-4.324, 0.0, 5.405], [-0.004, 4.551, 7.5], [-10.77, 3.08, 7.543], [-4.346, 4.576, 7.565], [-2.19, 3.054, 7.556], [-8.62, 4.604, 7.603], [-6.494, 3.016, 7.618], [-12.957, 0.062, 9.556], [-10.774, 1.512, 9.67], [-2.186, 1.517, 9.708], [-4.335, 6.077, 9.738], [-8.632, 6.075, 9.831], [-6.483, 1.517, 9.843], [-12.92, 4.549, 11.61], [-2.159, 3.15, 11.791], [-10.804, 2.952, 11.893], [-4.336, 4.648, 11.952], [-8.686, 4.52, 12.007], [-6.467, 3.0, 12.071], [-12.898, 0.195, 13.48], [-10.669, 0.965, 13.584], [-3.989, 0.912, 13.816], [-1.572, 1.874, 13.845], [-7.773, 1.752, 13.992], [-8.782, 5.648, 14.509], [-5.569, 2.486, 14.665], [-12.079, 2.542, 14.734], [-6.538, 4.843, 15.114], [-0.077, 4.776, 15.186], [-10.213, 3.84, 15.484], [-3.732, 3.842, 15.558], [-4.589, 0.044, 15.984], [-11.158, 0.054, 16.043], [-1.521, 3.05, 16.067], [-7.937, 3.133, 16.083], [-8.801, 0.741, 16.66], [-2.382, 0.74, 16.744], [-6.047, 1.787, 17.02], [-12.532, 1.82, 17.03], [-3.723, 2.496, 17.71], [-10.19, 2.484, 17.643], [-6.929, 5.52, 17.613], [-0.507, 5.486, 17.567], [-4.61, 4.847, 18.224], [-11.106, 4.857, 18.196], [-8.346, 3.805, 18.604], [-1.844, 3.794, 18.605], [-6.015, 3.111, 19.224], [-12.465, 3.114, 19.191], [-9.242, 0.043, 19.176], [-2.757, 0.094, 19.191], [-6.913, 0.749, 19.775], [-0.384, 0.746, 19.737], [-4.154, 1.802, 20.215], [-10.651, 1.761, 20.201], [-1.789, 2.476, 20.743], [-8.315, 2.448, 20.765], [-5.059, 5.535, 20.709], [-11.495, 5.525, 20.761], [-2.703, 4.846, 21.297], [-9.198, 4.831, 21.364], [-6.429, 3.784, 21.703], [0.029, 3.819, 21.768]]}, "structure_relaxed_in_r2scan": {"lattice_angstrom": [[0.0, 6.115, 0.0], [-12.971, 0.0, 0.0], [5.481, 0.06, 38.252]], "species": ["Rh", "Rh", "Rh", "Rh", "As", "As", "As", "As", "Rh", "Rh", "Rh", "Rh", "As", "As", "As", "As", "Rh", "Rh", "Zn", "Te", "Te", "Te", "Zn", "Te", "Te", "Zn", "Zn", "Zn", "Te", "Zn", "Zn", "Te", "Te", "Zn", "Te", "Te", "Te", "Te", "Zn", "Zn", "Zn", "Te", "Te", "Te", "Zn", "Zn", "Zn", "Te", "Te", "Te", "Zn", "Zn", "Zn", "Te", "Te", "Te", "Zn", "Zn", "Zn", "Te", "Te", "Te", "Zn", "Zn", "Zn", "Te", "Te", "Te", "Zn", "Zn", "Zn", "Te", "Zn", "Te", "Zn", "Te", "Zn", "Zn", "Te", "Te", "Zn", "Zn", "Te", "Te", "Zn", "Zn", "Te", "Te", "Zn", "Rh", "As", "As", "As", "As", "Rh", "Rh", "Rh", "As", "As", "As", "As", "Rh", "Rh", "Rh", "Rh", "As", "As", "As", "As", "Rh", "Rh", "Rh", "Rh", "As", "As", "As", "As", "Rh", "Rh", "Rh", "Rh", "As", "As", "As", "As", "Rh", "Rh", "Rh", "Rh", "As", "As", "As", "As"], "cartesian_positions_angstrom": [[-6.267, -0.026, -16.198], [-3.132, 3.029, -15.967], [-12.73, -0.005, -15.958], [-9.458, 3.112, -15.852], [-10.424, 0.736, -15.416], [-4.14, 0.791, -15.2], [-7.544, 1.77, -15.027], [-1.208, 1.733, -14.978], [-2.157, 5.592, -14.63], [-8.526, 5.627, -14.594], [-11.782, 2.485, -14.462], [-5.438, 2.731, -14.068], [-6.322, 4.98, -13.821], [-12.593, 4.851, -13.814], [-9.984, 4.064, -13.532], [-3.473, 3.989, -13.396], [-1.282, 3.229, -13.191], [-4.418, 6.222, -12.884], [-8.65, 0.236, -12.111], [-11.017, 1.513, -11.887], [-6.306, 1.65, -11.817], [-2.247, 1.329, -11.655], [-0.061, 5.98, -11.598], [-4.272, 4.732, -9.823], [-8.598, 4.659, -9.891], [-10.744, 3.084, -9.755], [-6.356, 3.222, -9.612], [-2.332, 3.011, -9.585], [-0.039, 4.419, -9.564], [-4.335, 6.088, -7.578], [-8.626, 6.074, -7.621], [-6.484, 1.542, -7.577], [-10.763, 1.524, -7.593], [-12.938, 0.015, -7.548], [-2.166, 1.478, -7.477], [0.0, 4.586, -5.405], [-8.647, 4.586, -5.405], [-4.324, 4.586, -5.405], [-10.809, 3.057, -5.405], [-6.486, 3.057, -5.405], [-2.162, 3.057, -5.405], [-10.809, 1.529, -3.243], [-6.486, 1.529, -3.243], [-2.162, 1.529, -3.243], [-8.647, 0.0, -3.243], [-4.324, 0.0, -3.243], [0.0, 0.0, -3.243], [-8.647, 4.586, -1.081], [-4.324, 4.586, -1.081], [0.0, 4.586, -1.081], [-6.486, 3.057, -1.081], [-2.162, 3.057, -1.081], [-10.809, 3.057, -1.081], [-6.486, 1.529, 1.081], [-2.162, 1.529, 1.081], [-10.809, 1.529, 1.081], [-4.324, 0.0, 1.081], [0.0, 0.0, 1.081], [-8.647, 0.0, 1.081], [-4.324, 4.586, 3.243], [0.0, 4.586, 3.243], [-8.647, 4.586, 3.243], [-2.162, 3.057, 3.243], [-10.809, 3.057, 3.243], [-6.486, 3.057, 3.243], [-2.162, 1.529, 5.405], [-10.809, 1.529, 5.405], [-6.486, 1.529, 5.405], [0.0, 0.0, 5.405], [-8.647, 0.0, 5.405], [-4.324, 0.0, 5.405], [0.026, 4.548, 7.494], [-10.739, 3.08, 7.541], [-4.331, 4.573, 7.56], [-2.166, 3.061, 7.56], [-8.591, 4.603, 7.61], [-6.477, 3.004, 7.633], [-12.906, 0.048, 9.554], [-10.732, 1.512, 9.662], [-2.133, 1.499, 9.685], [-4.312, 6.099, 9.711], [-8.59, 6.081, 9.833], [-6.452, 1.545, 9.882], [-12.869, 4.489, 11.589], [-2.112, 3.094, 11.799], [-10.744, 2.896, 11.944], [-4.228, 4.643, 11.888], [-8.637, 4.515, 12.027], [-6.327, 3.041, 12.166], [-13.039, 0.175, 13.392], [-10.784, 0.857, 13.55], [-4.111, 0.951, 13.796], [-1.679, 1.85, 13.898], [-7.858, 1.779, 14.032], [-8.87, 5.642, 14.525], [-5.648, 2.475, 14.745], [-12.115, 2.49, 14.724], [-6.592, 4.83, 15.066], [-0.074, 4.777, 15.128], [-10.26, 3.814, 15.461], [-3.769, 3.88, 15.509], [-4.694, 0.052, 16.029], [-11.17, -0.006, 16.139], [-1.556, 3.116, 16.072], [-8.01, 3.159, 16.173], [-8.82, 0.772, 16.645], [-2.415, 0.769, 16.649], [-6.089, 1.813, 17.074], [-12.562, 1.81, 17.002], [-3.725, 2.52, 17.725], [-10.232, 2.489, 17.737], [-6.979, 5.556, 17.661], [-0.54, 5.529, 17.543], [-4.627, 4.848, 18.166], [-11.139, 4.816, 18.21], [-8.358, 3.816, 18.62], [-1.86, 3.814, 18.587], [-6.002, 3.118, 19.261], [-12.502, 3.061, 19.211], [-9.253, 0.035, 19.154], [-2.782, 0.084, 19.126], [-6.937, 0.766, 19.782], [-0.415, 0.745, 19.69], [-4.134, 1.806, 20.214], [-10.651, 1.754, 20.198], [-1.765, 2.49, 20.755], [-8.307, 2.489, 20.751], [-5.062, 5.581, 20.642], [-11.522, 5.517, 20.592], [-2.726, 4.874, 21.288], [-9.229, 4.888, 21.366], [-6.411, 3.819, 21.714], [0.054, 3.829, 21.782]]}}, {"contact_face": "(010)", "contact_strains_percent": [1.6, 0.4], "area_angstrom2": 105.8, "formula": "As46Rh47Te48Zn48", "electron_barrier_eV": 1.16, "hole_barrier_eV": 0.79, "interface_energy_J_per_m2": 0.92, "rough_electron_barriers_at_the_semiconductors_upper_and_lower_faces_from_the_field_in_its_middle_eV": [1.11, 1.22], "k_mesh": [4, 2, 1], "largest_force_eV_per_angstrom": 0.052, "relaxation_settled": true, "thickest_mixed_layer_angstrom": 0.0, "contact_atoms": 93, "contact_atoms_over_3.6_angstrom_from_the_semiconductors": 72, "structure_from_the_learned_potential": {"lattice_angstrom": [[0.0, 6.115, 0.0], [-17.295, 0.0, 0.0], [8.239, -0.131, 40.378]], "species": ["Rh", "Rh", "As", "Rh", "As", "As", "As", "Rh", "As", "Rh", "As", "Rh", "Rh", "Rh", "Rh", "Rh", "Rh", "As", "As", "As", "As", "As", "Te", "Zn", "Zn", "Zn", "Te", "Te", "Zn", "Te", "Zn", "Te", "Te", "Zn", "Te", "Te", "Zn", "Zn", "Te", "Zn", "Te", "Zn", "Te", "Zn", "Zn", "Te", "Te", "Te", "Te", "Te", "Zn", "Zn", "Zn", "Zn", "Te", "Te", "Te", "Te", "Zn", "Zn", "Zn", "Zn", "Te", "Te", "Te", "Te", "Zn", "Zn", "Zn", "Zn", "Te", "Te", "Te", "Te", "Zn", "Zn", "Zn", "Zn", "Te", "Te", "Te", "Te", "Zn", "Zn", "Zn", "Zn", "Te", "Te", "Te", "Te", "Zn", "Zn", "Zn", "Zn", "Te", "Zn", "Zn", "Te", "Te", "Zn", "Zn", "Te", "Zn", "Te", "Te", "Zn", "Zn", "Te", "Te", "Zn", "Te", "Zn", "Te", "Te", "Zn", "Te", "Zn", "Zn", "Rh", "As", "As", "As", "As", "As", "Rh", "Rh", "Rh", "Rh", "Rh", "Rh", "Rh", "As", "As", "Rh", "As", "As", "Rh", "As", "Rh", "As", "Rh", "Rh", "Rh", "Rh", "As", "As", "As", "As", "As", "As", "Rh", "Rh", "Rh", "Rh", "Rh", "Rh", "As", "As", "As", "As", "As", "As", "Rh", "Rh", "Rh", "Rh", "Rh", "Rh", "As", "As", "As", "As", "As", "As", "Rh", "Rh", "Rh", "Rh", "Rh", "Rh", "As", "As", "As", "As", "As", "As", "Rh", "Rh", "Rh"], "cartesian_positions_angstrom": [[-16.767, 5.824, -15.927], [-13.719, 5.176, -15.776], [-6.894, 1.461, -15.809], [-5.158, 5.868, -15.88], [-1.097, 1.463, -15.725], [-4.04, 3.574, -15.77], [-9.702, 3.562, -15.694], [-7.977, 5.265, -15.736], [-12.739, 1.358, -15.592], [-10.867, 5.817, -15.634], [-15.656, 3.598, -15.538], [-2.29, 5.333, -15.582], [-5.258, 2.258, -14.226], [-13.898, 2.831, -14.174], [-2.262, 2.796, -14.196], [-10.992, 2.276, -14.161], [-8.031, 2.754, -14.148], [-9.203, 0.52, -14.007], [-0.542, 4.53, -14.008], [-6.258, 4.512, -13.969], [-3.564, 0.526, -13.93], [-12.211, 4.486, -13.865], [-14.959, 1.383, -12.151], [-5.027, 5.722, -12.132], [-17.199, 6.01, -12.075], [-12.895, 5.867, -11.86], [-6.681, 1.694, -11.844], [-1.845, 1.648, -11.856], [-8.833, 0.111, -11.614], [-11.017, 1.58, -11.605], [-15.133, 2.873, -9.9], [-4.308, 4.652, -9.816], [-17.194, 4.583, -9.809], [-2.11, 3.153, -9.713], [-13.061, 4.519, -9.644], [-8.655, 4.569, -9.644], [-6.428, 3.124, -9.63], [-10.865, 3.155, -9.521], [-2.138, 1.543, -7.601], [-17.271, 6.08, -7.595], [-15.161, 1.54, -7.596], [-4.298, 6.129, -7.579], [-6.472, 1.526, -7.554], [-13.039, 6.116, -7.539], [-8.642, 0.023, -7.524], [-10.834, 1.486, -7.514], [-12.971, 4.586, -5.405], [-8.647, 4.586, -5.405], [-4.324, 4.586, -5.405], [0.0, 4.586, -5.405], [-10.809, 3.057, -5.405], [-6.486, 3.057, -5.405], [-2.162, 3.057, -5.405], [-15.133, 3.057, -5.405], [-10.809, 1.529, -3.243], [-6.486, 1.529, -3.243], [-2.162, 1.529, -3.243], [-15.133, 1.529, -3.243], [-8.647, 0.0, -3.243], [-4.324, 0.0, -3.243], [0.0, 0.0, -3.243], [-12.971, 0.0, -3.243], [-8.647, 4.586, -1.081], [-4.324, 4.586, -1.081], [0.0, 4.586, -1.081], [-12.971, 4.586, -1.081], [-6.486, 3.057, -1.081], [-2.162, 3.057, -1.081], [-15.133, 3.057, -1.081], [-10.809, 3.057, -1.081], [-6.486, 1.529, 1.081], [-2.162, 1.529, 1.081], [-15.133, 1.529, 1.081], [-10.809, 1.529, 1.081], [-4.324, 0.0, 1.081], [0.0, 0.0, 1.081], [-12.971, 0.0, 1.081], [-8.647, 0.0, 1.081], [-4.324, 4.586, 3.243], [0.0, 4.586, 3.243], [-12.971, 4.586, 3.243], [-8.647, 4.586, 3.243], [-2.162, 3.057, 3.243], [-15.133, 3.057, 3.243], [-10.809, 3.057, 3.243], [-6.486, 3.057, 3.243], [-2.162, 1.529, 5.405], [-15.133, 1.529, 5.405], [-10.809, 1.529, 5.405], [-6.486, 1.529, 5.405], [0.0, 0.0, 5.405], [-12.971, 0.0, 5.405], [-8.647, 0.0, 5.405], [-4.324, 0.0, 5.405], [-17.275, 4.533, 7.508], [-15.072, 3.06, 7.532], [-2.17, 3.062, 7.534], [-4.338, 4.571, 7.553], [-12.944, 4.593, 7.58], [-10.818, 3.039, 7.583], [-6.506, 3.057, 7.592], [-8.664, 4.606, 7.611], [-17.234, 0.075, 9.52], [-15.042, 1.458, 9.635], [-2.152, 1.477, 9.645], [-4.376, 0.025, 9.653], [-8.721, 0.112, 9.72], [-10.91, 1.565, 9.811], [-6.497, 1.562, 9.827], [-12.947, 5.975, 9.833], [-17.077, 4.595, 11.596], [-1.96, 3.111, 11.632], [-4.118, 4.674, 11.848], [-8.997, 4.724, 11.88], [-15.274, 2.715, 11.9], [-13.156, 4.428, 12.074], [-10.885, 2.919, 12.123], [-5.767, 2.584, 12.169], [-11.181, 5.299, 13.867], [-15.811, 1.316, 13.89], [-4.488, 1.357, 13.976], [-10.163, 1.398, 13.946], [-7.181, 3.469, 13.991], [-1.545, 3.46, 14.023], [-2.713, 5.696, 14.158], [-17.037, 5.215, 14.174], [-14.115, 5.759, 14.182], [-8.4, 5.728, 14.228], [-5.483, 5.22, 14.26], [-8.471, 2.154, 15.638], [-17.179, 2.635, 15.644], [-12.413, 0.358, 15.649], [-15.299, 4.288, 15.612], [-2.777, 2.089, 15.756], [-9.746, 4.428, 15.684], [-1.051, 0.378, 15.71], [-5.602, 2.712, 15.892], [-6.699, 0.419, 15.818], [-14.331, 2.013, 15.8], [-3.849, 4.406, 15.829], [-11.312, 2.601, 15.858], [-5.607, 5.143, 17.638], [-11.352, 5.128, 17.531], [-17.116, 5.113, 17.346], [-4.435, 1.345, 17.614], [-10.182, 1.354, 17.551], [-15.97, 1.322, 17.462], [-7.365, 3.428, 17.537], [-13.078, 3.38, 17.456], [-1.565, 3.381, 17.527], [-8.487, 5.761, 17.398], [-14.229, 5.667, 17.445], [-2.707, 5.745, 17.596], [-5.578, 2.696, 19.371], [-11.336, 2.708, 19.29], [-17.1, 2.696, 19.231], [-6.732, 0.346, 19.384], [-12.5, 0.339, 19.278], [-0.94, 0.314, 19.27], [-3.841, 4.405, 19.378], [-9.586, 4.44, 19.302], [-15.375, 4.411, 19.237], [-2.686, 2.037, 19.363], [-8.45, 2.062, 19.327], [-14.227, 2.031, 19.223], [-5.594, 5.095, 21.17], [-11.366, 5.11, 21.071], [-17.13, 5.095, 21.04], [-4.439, 1.353, 21.154], [-10.211, 1.382, 21.1], [-15.974, 1.345, 21.022], [-7.316, 3.381, 21.154], [-13.092, 3.395, 21.017], [-1.576, 3.368, 21.132], [-8.476, 5.783, 21.137], [-14.246, 5.744, 21.024], [-2.717, 5.748, 21.171], [-5.572, 2.61, 22.928], [-11.339, 2.683, 22.963], [-17.1, 2.681, 22.808], [-6.725, 0.327, 22.957], [-12.456, 0.345, 22.862], [-0.948, 0.317, 22.873], [-3.844, 4.374, 22.934], [-9.651, 4.397, 22.821], [-15.369, 4.387, 22.785], [-2.69, 2.051, 23.046], [-8.462, 2.111, 22.979], [-14.211, 2.066, 22.766]]}, "structure_relaxed_in_r2scan": {"lattice_angstrom": [[0.0, 6.115, 0.0], [-17.295, 0.0, 0.0], [8.244, -0.126, 40.358]], "species": ["Rh", "Rh", "As", "Rh", "As", "As", "As", "Rh", "As", "Rh", "As", "Rh", "Rh", "Rh", "Rh", "Rh", "Rh", "As", "As", "As", "As", "As", "Te", "Zn", "Zn", "Zn", "Te", "Te", "Zn", "Te", "Zn", "Te", "Te", "Zn", "Te", "Te", "Zn", "Zn", "Te", "Zn", "Te", "Zn", "Te", "Zn", "Zn", "Te", "Te", "Te", "Te", "Te", "Zn", "Zn", "Zn", "Zn", "Te", "Te", "Te", "Te", "Zn", "Zn", "Zn", "Zn", "Te", "Te", "Te", "Te", "Zn", "Zn", "Zn", "Zn", "Te", "Te", "Te", "Te", "Zn", "Zn", "Zn", "Zn", "Te", "Te", "Te", "Te", "Zn", "Zn", "Zn", "Zn", "Te", "Te", "Te", "Te", "Zn", "Zn", "Zn", "Zn", "Te", "Zn", "Zn", "Te", "Te", "Zn", "Zn", "Te", "Zn", "Te", "Te", "Zn", "Zn", "Te", "Te", "Zn", "Te", "Zn", "Te", "Te", "Zn", "Te", "Zn", "Zn", "Rh", "As", "As", "As", "As", "As", "Rh", "Rh", "Rh", "Rh", "Rh", "Rh", "Rh", "As", "As", "Rh", "As", "As", "Rh", "As", "Rh", "As", "Rh", "Rh", "Rh", "Rh", "As", "As", "As", "As", "As", "As", "Rh", "Rh", "Rh", "Rh", "Rh", "Rh", "As", "As", "As", "As", "As", "As", "Rh", "Rh", "Rh", "Rh", "Rh", "Rh", "As", "As", "As", "As", "As", "As", "Rh", "Rh", "Rh", "Rh", "Rh", "Rh", "As", "As", "As", "As", "As", "As", "Rh", "Rh", "Rh"], "cartesian_positions_angstrom": [[-16.826, 5.915, -15.929], [-13.758, 5.172, -15.734], [-6.926, 1.453, -15.792], [-5.173, 5.86, -15.871], [-1.186, 1.499, -15.715], [-4.045, 3.564, -15.754], [-9.716, 3.558, -15.684], [-7.989, 5.252, -15.737], [-12.774, 1.348, -15.578], [-10.901, 5.802, -15.687], [-15.779, 3.651, -15.361], [-2.338, 5.286, -15.634], [-5.262, 2.26, -14.223], [-13.911, 2.842, -14.166], [-2.326, 2.798, -14.111], [-10.974, 2.245, -14.165], [-8.03, 2.755, -14.131], [-9.21, 0.51, -14.004], [-0.53, 4.482, -14.008], [-6.264, 4.503, -13.942], [-3.601, 0.488, -13.944], [-12.181, 4.468, -13.872], [-14.943, 1.356, -12.176], [-4.977, 5.656, -12.102], [-17.175, 6.002, -12.109], [-12.873, 5.854, -11.884], [-6.626, 1.683, -11.854], [-1.853, 1.58, -11.805], [-8.809, 0.147, -11.611], [-11.02, 1.585, -11.594], [-15.119, 2.859, -9.934], [-4.278, 4.635, -9.772], [-17.162, 4.591, -9.812], [-2.064, 3.158, -9.721], [-13.061, 4.528, -9.641], [-8.633, 4.568, -9.659], [-6.404, 3.12, -9.649], [-10.859, 3.172, -9.531], [-2.119, 1.546, -7.594], [-17.255, 6.08, -7.606], [-15.155, 1.55, -7.6], [-4.288, 6.146, -7.574], [-6.471, 1.526, -7.556], [-13.039, 6.128, -7.547], [-8.641, 0.017, -7.542], [-10.826, 1.492, -7.514], [-12.971, 4.586, -5.405], [-8.647, 4.586, -5.405], [-4.324, 4.586, -5.405], [0.0, 4.586, -5.405], [-10.809, 3.057, -5.405], [-6.486, 3.057, -5.405], [-2.162, 3.057, -5.405], [-15.133, 3.057, -5.405], [-10.809, 1.529, -3.243], [-6.486, 1.529, -3.243], [-2.162, 1.529, -3.243], [-15.133, 1.529, -3.243], [-8.647, 0.0, -3.243], [-4.324, 0.0, -3.243], [0.0, 0.0, -3.243], [-12.971, 0.0, -3.243], [-8.647, 4.586, -1.081], [-4.324, 4.586, -1.081], [0.0, 4.586, -1.081], [-12.971, 4.586, -1.081], [-6.486, 3.057, -1.081], [-2.162, 3.057, -1.081], [-15.133, 3.057, -1.081], [-10.809, 3.057, -1.081], [-6.486, 1.529, 1.081], [-2.162, 1.529, 1.081], [-15.133, 1.529, 1.081], [-10.809, 1.529, 1.081], [-4.324, 0.0, 1.081], [0.0, 0.0, 1.081], [-12.971, 0.0, 1.081], [-8.647, 0.0, 1.081], [-4.324, 4.586, 3.243], [0.0, 4.586, 3.243], [-12.971, 4.586, 3.243], [-8.647, 4.586, 3.243], [-2.162, 3.057, 3.243], [-15.133, 3.057, 3.243], [-10.809, 3.057, 3.243], [-6.486, 3.057, 3.243], [-2.162, 1.529, 5.405], [-15.133, 1.529, 5.405], [-10.809, 1.529, 5.405], [-6.486, 1.529, 5.405], [0.0, 0.0, 5.405], [-12.971, 0.0, 5.405], [-8.647, 0.0, 5.405], [-4.324, 0.0, 5.405], [-17.279, 4.54, 7.505], [-15.068, 3.076, 7.538], [-2.17, 3.059, 7.551], [-4.333, 4.579, 7.561], [-12.944, 4.609, 7.587], [-10.826, 3.051, 7.58], [-6.51, 3.078, 7.586], [-8.672, 4.621, 7.616], [-17.234, 0.089, 9.526], [-15.038, 1.472, 9.631], [-2.166, 1.479, 9.658], [-4.398, 0.026, 9.68], [-8.753, 0.152, 9.731], [-10.939, 1.589, 9.806], [-6.509, 1.575, 9.796], [-12.96, 5.96, 9.879], [-17.068, 4.601, 11.576], [-1.97, 3.141, 11.632], [-4.137, 4.685, 11.871], [-8.91, 4.673, 11.813], [-15.285, 2.709, 11.917], [-13.16, 4.404, 12.102], [-10.857, 2.948, 12.124], [-5.807, 2.557, 12.16], [-11.208, 5.346, 13.885], [-15.846, 1.311, 13.891], [-4.481, 1.36, 13.966], [-10.135, 1.408, 13.931], [-7.15, 3.458, 14.024], [-1.541, 3.472, 14.026], [-2.713, 5.713, 14.156], [-17.058, 5.226, 14.157], [-14.101, 5.765, 14.165], [-8.408, 5.693, 14.171], [-5.474, 5.236, 14.259], [-8.449, 2.104, 15.676], [-17.155, 2.648, 15.69], [-12.398, 0.407, 15.638], [-15.291, 4.291, 15.586], [-2.751, 2.09, 15.769], [-9.74, 4.447, 15.681], [-1.031, 0.383, 15.715], [-5.575, 2.703, 15.896], [-6.705, 0.402, 15.804], [-14.319, 2.022, 15.79], [-3.826, 4.408, 15.822], [-11.28, 2.615, 15.869], [-5.591, 5.123, 17.638], [-11.364, 5.138, 17.507], [-17.087, 5.102, 17.385], [-4.436, 1.334, 17.614], [-10.157, 1.363, 17.561], [-15.972, 1.323, 17.467], [-7.355, 3.412, 17.542], [-13.083, 3.386, 17.448], [-1.553, 3.381, 17.537], [-8.487, 5.745, 17.477], [-14.244, 5.667, 17.451], [-2.703, 5.732, 17.626], [-5.563, 2.683, 19.369], [-11.32, 2.717, 19.278], [-17.078, 2.67, 19.255], [-6.722, 0.327, 19.389], [-12.508, 0.337, 19.254], [-0.938, 0.299, 19.275], [-3.854, 4.393, 19.361], [-9.575, 4.439, 19.321], [-15.386, 4.407, 19.233], [-2.677, 2.017, 19.347], [-8.416, 2.068, 19.363], [-14.232, 2.034, 19.208], [-5.606, 5.1, 21.187], [-11.381, 5.108, 21.039], [-17.137, 5.069, 21.041], [-4.424, 1.34, 21.139], [-10.199, 1.377, 21.068], [-15.968, 1.329, 21.024], [-7.315, 3.378, 21.197], [-13.115, 3.382, 21.01], [-1.586, 3.351, 21.127], [-8.482, 5.796, 21.158], [-14.253, 5.74, 21.018], [-2.747, 5.716, 21.13], [-5.535, 2.594, 22.873], [-11.363, 2.69, 22.807], [-17.096, 2.668, 22.762], [-6.726, 0.352, 22.994], [-12.466, 0.338, 22.84], [-0.959, 0.303, 22.856], [-3.86, 4.374, 22.928], [-9.668, 4.42, 22.833], [-15.379, 4.383, 22.776], [-2.708, 2.028, 23.026], [-8.475, 2.169, 23.033], [-14.226, 2.059, 22.782]]}}, {"contact_face": "(100)", "contact_strains_percent": [0.4, -4.2], "area_angstrom2": 105.8, "formula": "As52Rh60Te49Zn47", "electron_barrier_eV": 0.84, "hole_barrier_eV": 1.12, "interface_energy_J_per_m2": 0.82, "rough_electron_barriers_at_the_semiconductors_upper_and_lower_faces_from_the_field_in_its_middle_eV": [0.74, 0.94], "k_mesh": [4, 2, 1], "largest_force_eV_per_angstrom": 0.098, "relaxation_settled": true, "thickest_mixed_layer_angstrom": 0.5, "contact_atoms": 112, "contact_atoms_over_3.6_angstrom_from_the_semiconductors": 76, "structure_from_the_learned_potential": {"lattice_angstrom": [[0.0, 6.115, 0.0], [-17.295, 0.0, 0.0], [-5.15, 0.007, 41.933]], "species": ["Rh", "Rh", "Rh", "Rh", "Rh", "Rh", "Rh", "Rh", "Rh", "Rh", "As", "As", "As", "As", "As", "As", "As", "As", "As", "As", "Rh", "Rh", "Rh", "Rh", "Rh", "Rh", "Rh", "Rh", "Rh", "Rh", "Zn", "Zn", "Zn", "Te", "Te", "Te", "Te", "Te", "Te", "Te", "Te", "Te", "Zn", "Zn", "Zn", "Zn", "Zn", "Te", "Te", "Zn", "Zn", "Zn", "Te", "Te", "Te", "Te", "Te", "Te", "Zn", "Zn", "Zn", "Zn", "Te", "Te", "Te", "Te", "Zn", "Zn", "Zn", "Zn", "Te", "Te", "Te", "Te", "Zn", "Zn", "Zn", "Zn", "Te", "Te", "Te", "Te", "Zn", "Zn", "Zn", "Zn", "Te", "Te", "Te", "Te", "Zn", "Zn", "Zn", "Zn", "Te", "Te", "Te", "Te", "Zn", "Zn", "Zn", "Zn", "Te", "Te", "Te", "Zn", "Zn", "Zn", "Zn", "Te", "Zn", "Zn", "Zn", "Zn", "Te", "Te", "Te", "Te", "Te", "Te", "Te", "Te", "As", "Zn", "Zn", "Zn", "Zn", "As", "Rh", "Rh", "Rh", "Rh", "Rh", "Rh", "Rh", "Rh", "Rh", "Rh", "As", "As", "As", "As", "As", "As", "As", "As", "As", "As", "Rh", "Rh", "Rh", "Rh", "Rh", "Rh", "Rh", "Rh", "Rh", "Rh", "As", "As", "As", "As", "As", "As", "As", "As", "As", "As", "Rh", "Rh", "Rh", "Rh", "Rh", "Rh", "Rh", "Rh", "Rh", "Rh", "As", "As", "As", "As", "As", "As", "As", "As", "As", "As", "Rh", "Rh", "Rh", "Rh", "Rh", "Rh", "Rh", "Rh", "Rh", "Rh", "As", "As", "As", "As", "As", "As", "As", "As", "As", "As"], "cartesian_positions_angstrom": [[-12.953, 5.512, -16.82], [-16.44, 5.519, -16.734], [-9.486, 5.514, -16.725], [-11.237, 3.088, -16.736], [-14.674, 3.093, -16.738], [-2.607, 5.51, -16.611], [-6.049, 5.507, -16.602], [-7.79, 3.079, -16.598], [-0.851, 3.088, -16.608], [-4.325, 3.072, -16.542], [-11.253, 0.785, -15.603], [-14.672, 0.784, -15.611], [-0.84, 0.798, -15.488], [-7.803, 0.798, -15.472], [-4.326, 0.756, -15.374], [-12.966, 3.962, -14.852], [-16.368, 3.966, -14.782], [-9.565, 3.963, -14.768], [-2.572, 3.92, -14.692], [-6.07, 3.919, -14.682], [-12.967, 0.116, -14.12], [-9.561, 0.14, -14.01], [-16.378, 0.143, -14.023], [-11.287, 2.518, -13.95], [-14.65, 2.519, -13.958], [-2.504, 0.094, -13.852], [-6.141, 0.093, -13.841], [-7.855, 2.573, -13.75], [-0.784, 2.575, -13.766], [-4.318, 2.538, -13.69], [-4.318, 4.933, -12.494], [-0.684, 4.916, -12.49], [-7.957, 4.912, -12.478], [-12.97, 1.615, -12.051], [-9.698, 1.704, -11.955], [-16.236, 1.706, -11.965], [-2.496, 1.768, -11.887], [-6.131, 1.767, -11.879], [-12.97, 4.681, -9.865], [-0.072, 4.652, -9.803], [-8.571, 4.65, -9.797], [-4.321, 4.675, -9.765], [-15.129, 3.279, -9.504], [-2.198, 3.176, -9.488], [-6.443, 3.177, -9.485], [-10.812, 3.278, -9.503], [-12.972, 6.041, -7.618], [-15.13, 1.51, -7.587], [-10.814, 1.509, -7.585], [0.001, 6.121, -7.56], [-8.647, 6.123, -7.559], [-4.322, 6.126, -7.53], [-2.167, 1.503, -7.526], [-6.478, 1.502, -7.526], [-12.971, 4.586, -5.405], [-8.647, 4.586, -5.405], [-4.324, 4.586, -5.405], [0.0, 4.586, -5.405], [-10.809, 3.057, -5.405], [-6.486, 3.057, -5.405], [-2.162, 3.057, -5.405], [-15.133, 3.057, -5.405], [-10.809, 1.529, -3.243], [-6.486, 1.529, -3.243], [-2.162, 1.529, -3.243], [-15.133, 1.529, -3.243], [-8.647, 0.0, -3.243], [-4.324, 0.0, -3.243], [0.0, 0.0, -3.243], [-12.971, 0.0, -3.243], [-8.647, 4.586, -1.081], [-4.324, 4.586, -1.081], [0.0, 4.586, -1.081], [-12.971, 4.586, -1.081], [-6.486, 3.057, -1.081], [-2.162, 3.057, -1.081], [-15.133, 3.057, -1.081], [-10.809, 3.057, -1.081], [-6.486, 1.529, 1.081], [-2.162, 1.529, 1.081], [-15.133, 1.529, 1.081], [-10.809, 1.529, 1.081], [-4.324, 0.0, 1.081], [0.0, 0.0, 1.081], [-12.971, 0.0, 1.081], [-8.647, 0.0, 1.081], [-4.324, 4.586, 3.243], [0.0, 4.586, 3.243], [-12.971, 4.586, 3.243], [-8.647, 4.586, 3.243], [-2.162, 3.057, 3.243], [-15.133, 3.057, 3.243], [-10.809, 3.057, 3.243], [-6.486, 3.057, 3.243], [-2.162, 1.529, 5.405], [-15.133, 1.529, 5.405], [-10.809, 1.529, 5.405], [-6.486, 1.529, 5.405], [0.0, 0.0, 5.405], [-12.971, 0.0, 5.405], [-8.647, 0.0, 5.405], [-4.324, 0.0, 5.405], [-12.976, 4.561, 7.511], [-8.662, 4.548, 7.523], [-17.285, 4.538, 7.53], [-10.824, 3.068, 7.523], [-15.122, 3.06, 7.532], [-6.485, 3.056, 7.574], [-2.163, 3.029, 7.607], [-4.319, 4.59, 7.651], [-12.966, 0.124, 9.468], [-8.734, 0.11, 9.484], [-17.194, 0.088, 9.501], [-4.32, 0.195, 9.685], [-15.079, 1.613, 9.763], [-10.856, 1.617, 9.751], [-6.604, 1.585, 9.808], [-2.036, 1.543, 9.853], [-16.592, 4.823, 11.895], [-9.356, 4.815, 11.863], [-12.955, 4.819, 11.848], [-5.844, 4.786, 11.942], [-2.581, 4.724, 12.122], [-1.016, 1.757, 12.484], [-7.577, 1.789, 12.473], [-14.775, 1.872, 12.489], [-11.12, 1.858, 12.471], [-4.217, 1.814, 12.723], [-14.739, 5.594, 13.682], [-11.163, 5.595, 13.675], [-7.628, 5.601, 13.757], [-0.986, 5.578, 13.819], [-4.155, 5.61, 13.856], [-12.935, 3.148, 13.799], [-16.561, 3.151, 13.861], [-9.343, 3.151, 13.83], [-5.939, 3.15, 13.918], [-2.555, 3.178, 13.957], [-12.944, 0.851, 14.632], [-16.448, 0.869, 14.715], [-9.428, 0.864, 14.685], [-5.974, 0.867, 14.846], [-2.531, 0.908, 14.934], [-14.688, 3.818, 15.361], [-11.174, 3.818, 15.362], [-7.724, 3.859, 15.505], [-4.273, 3.869, 15.6], [-0.831, 3.871, 15.591], [-14.644, 0.023, 16.535], [-11.187, 0.016, 16.524], [-7.768, 0.045, 16.613], [-12.921, 2.449, 16.555], [-0.778, 0.068, 16.665], [-4.301, 0.084, 16.693], [-16.344, 2.47, 16.629], [-9.482, 2.461, 16.597], [-6.029, 2.487, 16.697], [-2.554, 2.502, 16.757], [-6.051, 4.84, 17.796], [-9.498, 4.808, 17.714], [-12.909, 4.795, 17.655], [-16.328, 4.82, 17.739], [-2.545, 4.861, 17.815], [-4.312, 1.784, 18.442], [-7.781, 1.755, 18.368], [-11.198, 1.733, 18.286], [-14.606, 1.74, 18.301], [-0.786, 1.781, 18.407], [-6.073, 3.135, 19.545], [-9.511, 3.126, 19.487], [-12.886, 3.121, 19.448], [-16.311, 3.124, 19.483], [-2.547, 3.137, 19.549], [-4.318, 5.548, 19.544], [-7.797, 5.548, 19.525], [-11.2, 5.55, 19.471], [-14.581, 5.541, 19.463], [-0.781, 5.54, 19.506], [-6.072, 0.788, 20.68], [-9.507, 0.808, 20.669], [-12.884, 0.811, 20.637], [-16.319, 0.775, 20.616], [-2.552, 0.771, 20.642], [-4.326, 3.834, 21.272], [-7.796, 3.856, 21.281], [-11.188, 3.87, 21.248], [-14.59, 3.848, 21.226], [-0.792, 3.828, 21.236], [-6.067, 2.487, 22.431], [-9.5, 2.494, 22.445], [-12.884, 2.494, 22.407], [-16.334, 2.481, 22.346], [-2.559, 2.478, 22.367], [-4.329, 0.071, 22.39], [-7.798, 0.072, 22.448], [-11.183, 0.072, 22.44], [-14.588, 0.071, 22.37], [-0.795, 0.065, 22.329], [-6.055, 4.814, 23.565], [-9.489, 4.796, 23.625], [-12.894, 4.798, 23.569], [-16.343, 4.819, 23.471], [-2.561, 4.826, 23.471], [-4.298, 1.774, 24.136], [-7.765, 1.761, 24.221], [-11.19, 1.755, 24.224], [-14.626, 1.764, 24.134], [-0.806, 1.766, 24.074]]}, "structure_relaxed_in_r2scan": {"lattice_angstrom": [[0.0, 6.115, 0.0], [-17.295, 0.0, 0.0], [-5.148, -0.007, 41.91]], "species": ["Rh", "Rh", "Rh", "Rh", "Rh", "Rh", "Rh", "Rh", "Rh", "Rh", "As", "As", "As", "As", "As", "As", "As", "As", "As", "As", "Rh", "Rh", "Rh", "Rh", "Rh", "Rh", "Rh", "Rh", "Rh", "Rh", "Zn", "Zn", "Zn", "Te", "Te", "Te", "Te", "Te", "Te", "Te", "Te", "Te", "Zn", "Zn", "Zn", "Zn", "Zn", "Te", "Te", "Zn", "Zn", "Zn", "Te", "Te", "Te", "Te", "Te", "Te", "Zn", "Zn", "Zn", "Zn", "Te", "Te", "Te", "Te", "Zn", "Zn", "Zn", "Zn", "Te", "Te", "Te", "Te", "Zn", "Zn", "Zn", "Zn", "Te", "Te", "Te", "Te", "Zn", "Zn", "Zn", "Zn", "Te", "Te", "Te", "Te", "Zn", "Zn", "Zn", "Zn", "Te", "Te", "Te", "Te", "Zn", "Zn", "Zn", "Zn", "Te", "Te", "Te", "Zn", "Zn", "Zn", "Zn", "Te", "Zn", "Zn", "Zn", "Zn", "Te", "Te", "Te", "Te", "Te", "Te", "Te", "Te", "As", "Zn", "Zn", "Zn", "Zn", "As", "Rh", "Rh", "Rh", "Rh", "Rh", "Rh", "Rh", "Rh", "Rh", "Rh", "As", "As", "As", "As", "As", "As", "As", "As", "As", "As", "Rh", "Rh", "Rh", "Rh", "Rh", "Rh", "Rh", "Rh", "Rh", "Rh", "As", "As", "As", "As", "As", "As", "As", "As", "As", "As", "Rh", "Rh", "Rh", "Rh", "Rh", "Rh", "Rh", "Rh", "Rh", "Rh", "As", "As", "As", "As", "As", "As", "As", "As", "As", "As", "Rh", "Rh", "Rh", "Rh", "Rh", "Rh", "Rh", "Rh", "Rh", "Rh", "As", "As", "As", "As", "As", "As", "As", "As", "As", "As"], "cartesian_positions_angstrom": [[-12.958, 5.537, -16.802], [-16.442, 5.537, -16.71], [-9.488, 5.533, -16.704], [-11.24, 3.126, -16.747], [-14.681, 3.128, -16.75], [-2.599, 5.527, -16.561], [-6.057, 5.523, -16.556], [-7.793, 3.113, -16.594], [-0.851, 3.116, -16.599], [-4.33, 3.102, -16.515], [-11.262, 0.808, -15.609], [-14.664, 0.805, -15.611], [-0.818, 0.806, -15.454], [-7.826, 0.806, -15.443], [-4.325, 0.763, -15.35], [-12.966, 3.992, -14.84], [-16.349, 3.979, -14.742], [-9.584, 3.978, -14.731], [-2.562, 3.93, -14.632], [-6.08, 3.929, -14.623], [-12.964, 0.13, -14.098], [-9.606, 0.154, -13.997], [-16.335, 0.154, -14.006], [-11.317, 2.528, -13.976], [-14.62, 2.527, -13.982], [-2.494, 0.118, -13.828], [-6.145, 0.117, -13.821], [-7.874, 2.576, -13.757], [-0.764, 2.578, -13.769], [-4.319, 2.542, -13.691], [-4.317, 4.917, -12.554], [-0.655, 4.898, -12.536], [-7.986, 4.9, -12.53], [-12.969, 1.626, -12.019], [-9.772, 1.681, -11.92], [-16.167, 1.682, -11.928], [-2.468, 1.754, -11.88], [-6.163, 1.75, -11.873], [-12.97, 4.653, -9.854], [-0.082, 4.637, -9.802], [-8.561, 4.636, -9.799], [-4.321, 4.647, -9.781], [-15.145, 3.262, -9.536], [-2.198, 3.167, -9.48], [-6.445, 3.167, -9.478], [-10.795, 3.261, -9.535], [-12.971, 6.035, -7.648], [-15.128, 1.508, -7.573], [-10.815, 1.508, -7.573], [0.007, 6.116, -7.596], [-8.653, 6.117, -7.594], [-4.322, 6.106, -7.572], [-2.168, 1.49, -7.509], [-6.477, 1.489, -7.508], [-12.971, 4.586, -5.405], [-8.647, 4.586, -5.405], [-4.324, 4.586, -5.405], [0.0, 4.586, -5.405], [-10.809, 3.057, -5.405], [-6.486, 3.057, -5.405], [-2.162, 3.057, -5.405], [-15.133, 3.057, -5.405], [-10.809, 1.529, -3.243], [-6.486, 1.529, -3.243], [-2.162, 1.529, -3.243], [-15.133, 1.529, -3.243], [-8.647, 0.0, -3.243], [-4.324, 0.0, -3.243], [0.0, 0.0, -3.243], [-12.971, 0.0, -3.243], [-8.647, 4.586, -1.081], [-4.324, 4.586, -1.081], [0.0, 4.586, -1.081], [-12.971, 4.586, -1.081], [-6.486, 3.057, -1.081], [-2.162, 3.057, -1.081], [-15.133, 3.057, -1.081], [-10.809, 3.057, -1.081], [-6.486, 1.529, 1.081], [-2.162, 1.529, 1.081], [-15.133, 1.529, 1.081], [-10.809, 1.529, 1.081], [-4.324, 0.0, 1.081], [0.0, 0.0, 1.081], [-12.971, 0.0, 1.081], [-8.647, 0.0, 1.081], [-4.324, 4.586, 3.243], [0.0, 4.586, 3.243], [-12.971, 4.586, 3.243], [-8.647, 4.586, 3.243], [-2.162, 3.057, 3.243], [-15.133, 3.057, 3.243], [-10.809, 3.057, 3.243], [-6.486, 3.057, 3.243], [-2.162, 1.529, 5.405], [-15.133, 1.529, 5.405], [-10.809, 1.529, 5.405], [-6.486, 1.529, 5.405], [0.0, 0.0, 5.405], [-12.971, 0.0, 5.405], [-8.647, 0.0, 5.405], [-4.324, 0.0, 5.405], [-12.977, 4.54, 7.5], [-8.664, 4.534, 7.513], [-17.286, 4.52, 7.516], [-10.823, 3.041, 7.567], [-15.125, 3.029, 7.577], [-6.486, 3.038, 7.606], [-2.166, 3.009, 7.64], [-4.32, 4.572, 7.619], [-12.975, 0.089, 9.476], [-8.742, 0.08, 9.499], [-17.204, 0.059, 9.504], [-4.337, 0.136, 9.685], [-15.086, 1.572, 9.789], [-10.869, 1.574, 9.77], [-6.607, 1.55, 9.805], [-2.057, 1.501, 9.849], [-16.626, 4.776, 11.895], [-9.381, 4.755, 11.846], [-12.954, 4.744, 11.837], [-5.812, 4.772, 11.921], [-2.574, 4.717, 12.106], [-1.037, 1.754, 12.521], [-7.568, 1.803, 12.53], [-14.804, 1.852, 12.567], [-11.119, 1.832, 12.526], [-4.191, 1.844, 12.72], [-14.736, 5.589, 13.687], [-11.175, 5.599, 13.68], [-7.606, 5.602, 13.735], [-1.027, 5.593, 13.812], [-4.126, 5.636, 13.847], [-12.932, 3.152, 13.801], [-16.607, 3.163, 13.865], [-9.333, 3.169, 13.826], [-5.898, 3.187, 13.911], [-2.549, 3.201, 13.965], [-12.953, 0.851, 14.6], [-16.454, 0.859, 14.678], [-9.419, 0.861, 14.64], [-5.96, 0.877, 14.812], [-2.538, 0.944, 14.938], [-14.703, 3.823, 15.358], [-11.173, 3.825, 15.373], [-7.711, 3.878, 15.497], [-4.27, 3.918, 15.621], [-0.835, 3.899, 15.615], [-14.645, 0.058, 16.522], [-11.2, 0.048, 16.511], [-7.751, 0.078, 16.58], [-12.938, 2.46, 16.522], [-0.792, 0.108, 16.645], [-4.307, 0.135, 16.679], [-16.365, 2.472, 16.592], [-9.454, 2.46, 16.55], [-6.03, 2.502, 16.662], [-2.556, 2.532, 16.749], [-6.052, 4.87, 17.794], [-9.495, 4.836, 17.696], [-12.914, 4.822, 17.65], [-16.329, 4.847, 17.732], [-2.549, 4.899, 17.819], [-4.319, 1.811, 18.434], [-7.785, 1.774, 18.344], [-11.197, 1.761, 18.25], [-14.61, 1.766, 18.28], [-0.786, 1.799, 18.395], [-6.07, 3.172, 19.528], [-9.507, 3.158, 19.482], [-12.886, 3.16, 19.448], [-16.331, 3.162, 19.476], [-2.55, 3.175, 19.536], [-4.31, 5.552, 19.532], [-7.794, 5.553, 19.504], [-11.193, 5.55, 19.456], [-14.599, 5.542, 19.452], [-0.785, 5.545, 19.494], [-6.078, 0.797, 20.682], [-9.503, 0.817, 20.67], [-12.881, 0.814, 20.632], [-16.32, 0.787, 20.622], [-2.557, 0.782, 20.65], [-4.33, 3.85, 21.259], [-7.794, 3.873, 21.271], [-11.185, 3.879, 21.244], [-14.591, 3.859, 21.213], [-0.794, 3.844, 21.227], [-6.06, 2.493, 22.424], [-9.486, 2.5, 22.432], [-12.892, 2.495, 22.395], [-16.344, 2.489, 22.344], [-2.567, 2.487, 22.359], [-4.333, 0.091, 22.389], [-7.789, 0.1, 22.446], [-11.178, 0.101, 22.429], [-14.59, 0.092, 22.365], [-0.799, 0.084, 22.328], [-6.062, 4.832, 23.591], [-9.486, 4.818, 23.658], [-12.885, 4.822, 23.587], [-16.338, 4.844, 23.478], [-2.569, 4.852, 23.48], [-4.31, 1.786, 24.137], [-7.768, 1.772, 24.235], [-11.186, 1.764, 24.233], [-14.617, 1.778, 24.131], [-0.809, 1.784, 24.067]]}}, {"contact_face": "(010)", "contact_strains_percent": [5.8, -3.6], "area_angstrom2": 105.8, "formula": "As54Rh52Te52Zn52", "electron_barrier_eV": 1.05, "hole_barrier_eV": 0.91, "interface_energy_J_per_m2": 0.91, "k_mesh": [4, 2, 1], "largest_force_eV_per_angstrom": 0.095, "relaxation_settled": true, "thickest_mixed_layer_angstrom": 0.0, "contact_atoms": 106, "contact_atoms_over_3.6_angstrom_from_the_semiconductors": 84, "structure_from_the_learned_potential": {"lattice_angstrom": [[-8.647, 0.0, 0.0], [-4.324, -12.229, 0.0], [-4.312, -0.01, 44.519]], "species": ["Rh", "As", "Rh", "Rh", "As", "As", "As", "As", "Rh", "Rh", "As", "Rh", "Rh", "Rh", "Rh", "As", "As", "Rh", "Rh", "As", "As", "As", "As", "Zn", "Te", "Te", "Zn", "Zn", "Te", "Te", "Zn", "Te", "Te", "Zn", "Zn", "Te", "Zn", "Zn", "Te", "Zn", "Zn", "Te", "Te", "Zn", "Te", "Te", "Zn", "Te", "Te", "Te", "Te", "Zn", "Zn", "Zn", "Zn", "Te", "Te", "Te", "Te", "Zn", "Zn", "Zn", "Zn", "Te", "Te", "Te", "Te", "Zn", "Zn", "Zn", "Zn", "Te", "Te", "Te", "Te", "Zn", "Zn", "Zn", "Zn", "Te", "Te", "Te", "Te", "Zn", "Zn", "Zn", "Zn", "Te", "Te", "Te", "Te", "Zn", "Zn", "Zn", "Zn", "Te", "Zn", "Zn", "Zn", "Te", "Zn", "Te", "Te", "Zn", "Te", "Te", "Zn", "Te", "Zn", "Te", "Zn", "Te", "Zn", "Zn", "Te", "Zn", "Zn", "Te", "Te", "Te", "Zn", "Zn", "Zn", "Te", "Te", "Te", "Zn", "As", "As", "As", "As", "Rh", "Rh", "As", "As", "Rh", "Rh", "Rh", "Rh", "Rh", "As", "Rh", "As", "As", "Rh", "Rh", "As", "As", "Rh", "As", "As", "As", "As", "Rh", "Rh", "Rh", "As", "As", "As", "Rh", "Rh", "Rh", "Rh", "Rh", "Rh", "As", "As", "As", "As", "As", "As", "Rh", "Rh", "Rh", "As", "As", "As", "Rh", "Rh", "Rh", "As", "As", "As", "Rh", "Rh", "Rh", "Rh", "Rh", "Rh", "As", "As", "As", "As", "As", "As", "Rh", "Rh", "Rh", "As", "As", "As", "Rh", "Rh", "Rh", "As", "As", "As", "Rh", "Rh", "Rh"], "cartesian_positions_angstrom": [[-7.086, -5.667, -15.93], [-2.986, -7.311, -15.898], [-11.435, -9.696, -15.864], [-5.472, -8.126, -15.897], [-7.191, -11.464, -15.85], [-3.542, -3.982, -15.813], [-12.17, -12.097, -15.807], [-7.245, -3.254, -15.788], [-2.716, -1.678, -15.715], [-9.641, -4.118, -15.746], [-8.05, -7.969, -15.718], [-9.674, -12.138, -15.726], [-5.461, -3.896, -14.328], [-5.37, -12.056, -14.292], [-7.144, -9.699, -14.249], [-9.633, -10.179, -14.248], [-9.07, -6.103, -14.209], [-2.901, -5.66, -14.193], [-7.242, -1.473, -14.136], [-5.309, -6.394, -14.128], [-4.6, -9.647, -14.073], [-0.951, -2.288, -14.0], [-4.677, -1.574, -13.968], [-8.58, -0.211, -12.031], [-6.678, -10.987, -11.917], [-2.171, -4.309, -11.865], [-4.4, -0.407, -11.809], [-8.59, -5.754, -11.812], [-6.434, -4.29, -11.799], [-10.722, -10.889, -11.8], [-4.319, -5.93, -11.805], [-8.608, -7.59, -9.878], [-4.311, -7.691, -9.843], [-6.491, -9.2, -9.845], [-10.741, -9.135, -9.777], [-8.676, -1.487, -9.703], [-2.176, -3.02, -9.555], [-6.518, -2.973, -9.541], [-4.334, -1.564, -9.51], [-4.329, -6.187, -7.611], [-8.635, -6.182, -7.598], [-6.485, -10.641, -7.606], [-10.814, -10.65, -7.594], [-4.335, -12.183, -7.541], [-6.491, -4.645, -7.534], [-2.154, -4.664, -7.533], [-8.644, -12.139, -7.48], [-8.647, -7.643, -5.405], [-4.324, -7.643, -5.405], [-4.324, -1.529, -5.405], [-8.647, -1.529, -5.405], [-6.486, -3.057, -5.405], [-2.162, -3.057, -5.405], [-6.486, -9.172, -5.405], [-10.809, -9.172, -5.405], [-6.486, -4.586, -3.243], [-2.162, -4.586, -3.243], [-6.486, -10.701, -3.243], [-10.809, -10.701, -3.243], [-8.647, -12.229, -3.243], [-4.324, -12.229, -3.243], [-4.324, -6.115, -3.243], [-8.647, -6.115, -3.243], [-4.324, -1.529, -1.081], [-8.647, -1.529, -1.081], [-4.324, -7.643, -1.081], [-8.647, -7.643, -1.081], [-6.486, -9.172, -1.081], [-10.809, -9.172, -1.081], [-2.162, -3.057, -1.081], [-6.486, -3.057, -1.081], [-6.486, -10.701, 1.081], [-10.809, -10.701, 1.081], [-2.162, -4.586, 1.081], [-6.486, -4.586, 1.081], [-4.324, -6.115, 1.081], [-8.647, -6.115, 1.081], [-4.324, -12.229, 1.081], [-8.647, -12.229, 1.081], [-4.324, -7.643, 3.243], [-8.647, -7.643, 3.243], [-8.647, -1.529, 3.243], [-4.324, -1.529, 3.243], [-2.162, -3.057, 3.243], [-6.486, -3.057, 3.243], [-10.809, -9.172, 3.243], [-6.486, -9.172, 3.243], [-2.162, -4.586, 5.405], [-6.486, -4.586, 5.405], [-10.809, -10.701, 5.405], [-6.486, -10.701, 5.405], [-4.324, -12.229, 5.405], [-8.647, -12.229, 5.405], [-8.647, -6.115, 5.405], [-4.324, -6.115, 5.405], [-8.642, -1.538, 7.549], [-6.49, -9.163, 7.547], [-10.802, -9.165, 7.552], [-2.163, -3.066, 7.556], [-4.323, -7.659, 7.569], [-6.475, -3.071, 7.562], [-8.648, -7.645, 7.574], [-4.322, -1.522, 7.589], [-4.318, -12.146, 9.629], [-6.472, -4.673, 9.692], [-2.164, -4.654, 9.69], [-8.654, -12.174, 9.72], [-6.484, -10.65, 9.743], [-4.306, -6.194, 9.762], [-10.807, -10.641, 9.757], [-8.649, -6.191, 9.783], [-8.652, -1.572, 11.661], [-2.187, -2.982, 11.697], [-6.493, -3.025, 11.711], [-4.344, -1.497, 11.866], [-6.41, -9.146, 11.932], [-10.81, -9.211, 12.001], [-8.628, -7.704, 12.006], [-4.277, -7.601, 12.041], [-6.387, -10.904, 13.95], [-8.623, -5.941, 13.967], [-8.709, -0.42, 13.964], [-4.248, -5.758, 13.969], [-2.091, -4.299, 13.953], [-6.478, -4.315, 14.023], [-10.991, -10.995, 14.072], [-4.249, -0.212, 14.187], [-8.985, -1.582, 16.123], [-5.268, -2.293, 16.157], [-8.915, -9.659, 16.239], [-9.627, -6.401, 16.284], [-2.907, -1.481, 16.286], [-7.219, -5.666, 16.346], [-4.738, -6.109, 16.364], [-5.299, -10.188, 16.404], [-11.46, -9.702, 16.404], [-9.685, -12.064, 16.452], [-9.773, -3.903, 16.484], [-5.337, -12.144, 17.872], [-7.037, -1.679, 17.882], [-3.713, -7.975, 17.879], [-5.311, -4.125, 17.893], [-2.912, -3.258, 17.942], [-7.834, -12.106, 17.961], [-7.095, -9.704, 18.026], [-9.787, -8.133, 18.053], [-7.86, -3.988, 17.972], [-11.504, -11.462, 18.01], [-2.752, -5.671, 18.096], [-7.296, -7.317, 18.053], [-9.641, -6.41, 19.791], [-5.289, -2.393, 19.712], [-5.275, -10.492, 19.774], [-11.415, -9.779, 19.837], [-7.098, -5.611, 19.813], [-2.725, -1.566, 19.731], [-8.92, -9.801, 19.791], [-4.598, -5.702, 19.802], [-8.872, -1.624, 19.731], [-9.663, -12.223, 19.718], [-5.398, -8.073, 19.73], [-9.68, -4.001, 19.773], [-9.724, -8.123, 21.557], [-5.392, -4.033, 21.554], [-1.056, 0.007, 21.546], [-11.511, -11.425, 21.578], [-7.2, -7.346, 21.566], [-2.863, -3.239, 21.542], [-3.593, -8.042, 21.532], [-7.913, -3.94, 21.561], [-7.896, -12.126, 21.537], [-2.778, -5.64, 21.568], [-7.076, -1.583, 21.558], [-7.064, -9.748, 21.542], [-9.625, -6.418, 23.338], [-5.288, -2.332, 23.337], [-5.29, -10.512, 23.336], [-11.411, -9.71, 23.337], [-7.09, -5.632, 23.338], [-2.768, -1.55, 23.336], [-8.89, -9.794, 23.339], [-4.582, -5.718, 23.339], [-8.898, -1.634, 23.339], [-9.708, -12.16, 23.344], [-5.379, -8.105, 23.344], [-9.707, -4.009, 23.344], [-9.724, -8.127, 25.114], [-5.391, -4.035, 25.114], [-1.057, 0.007, 25.12], [-11.513, -11.423, 25.098], [-7.198, -7.349, 25.107], [-2.861, -3.24, 25.13], [-3.591, -8.045, 25.145], [-7.914, -3.942, 25.12], [-7.897, -12.128, 25.14], [-2.774, -5.642, 25.114], [-7.077, -1.583, 25.124], [-7.064, -9.751, 25.138], [-9.639, -6.415, 26.885], [-5.289, -2.398, 26.959], [-5.276, -10.498, 26.899], [-11.416, -9.784, 26.848], [-7.093, -5.618, 26.86], [-2.723, -1.57, 26.94], [-8.921, -9.804, 26.887], [-4.594, -5.708, 26.874], [-8.871, -1.626, 26.948], [-9.66, -12.227, 26.968], [-5.393, -8.08, 26.952], [-9.676, -4.005, 26.926]]}, "structure_relaxed_in_r2scan": {"lattice_angstrom": [[-8.647, 0.0, 0.0], [-4.324, -12.229, 0.0], [-4.296, -0.01, 44.507]], "species": ["Rh", "As", "Rh", "Rh", "As", "As", "As", "As", "Rh", "Rh", "As", "Rh", "Rh", "Rh", "Rh", "As", "As", "Rh", "Rh", "As", "As", "As", "As", "Zn", "Te", "Te", "Zn", "Zn", "Te", "Te", "Zn", "Te", "Te", "Zn", "Zn", "Te", "Zn", "Zn", "Te", "Zn", "Zn", "Te", "Te", "Zn", "Te", "Te", "Zn", "Te", "Te", "Te", "Te", "Zn", "Zn", "Zn", "Zn", "Te", "Te", "Te", "Te", "Zn", "Zn", "Zn", "Zn", "Te", "Te", "Te", "Te", "Zn", "Zn", "Zn", "Zn", "Te", "Te", "Te", "Te", "Zn", "Zn", "Zn", "Zn", "Te", "Te", "Te", "Te", "Zn", "Zn", "Zn", "Zn", "Te", "Te", "Te", "Te", "Zn", "Zn", "Zn", "Zn", "Te", "Zn", "Zn", "Zn", "Te", "Zn", "Te", "Te", "Zn", "Te", "Te", "Zn", "Te", "Zn", "Te", "Zn", "Te", "Zn", "Zn", "Te", "Zn", "Zn", "Te", "Te", "Te", "Zn", "Zn", "Zn", "Te", "Te", "Te", "Zn", "As", "As", "As", "As", "Rh", "Rh", "As", "As", "Rh", "Rh", "Rh", "Rh", "Rh", "As", "Rh", "As", "As", "Rh", "Rh", "As", "As", "Rh", "As", "As", "As", "As", "Rh", "Rh", "Rh", "As", "As", "As", "Rh", "Rh", "Rh", "Rh", "Rh", "Rh", "As", "As", "As", "As", "As", "As", "Rh", "Rh", "Rh", "As", "As", "As", "Rh", "Rh", "Rh", "As", "As", "As", "Rh", "Rh", "Rh", "Rh", "Rh", "Rh", "As", "As", "As", "As", "As", "As", "Rh", "Rh", "Rh", "As", "As", "As", "Rh", "Rh", "Rh", "As", "As", "As", "Rh", "Rh", "Rh"], "cartesian_positions_angstrom": [[-7.115, -5.657, -15.948], [-3.077, -7.318, -15.839], [-11.426, -9.684, -15.882], [-5.513, -8.122, -15.907], [-7.225, -11.414, -15.825], [-3.577, -3.962, -15.791], [-12.21, -12.039, -15.799], [-7.261, -3.27, -15.773], [-2.78, -1.612, -15.778], [-9.689, -4.099, -15.762], [-8.105, -7.935, -15.683], [-9.697, -12.122, -15.706], [-5.456, -3.905, -14.291], [-5.396, -12.086, -14.267], [-7.168, -9.674, -14.216], [-9.667, -10.166, -14.218], [-9.119, -6.108, -14.214], [-2.929, -5.656, -14.162], [-7.27, -1.467, -14.188], [-5.35, -6.417, -14.068], [-4.63, -9.617, -14.071], [-0.956, -2.277, -13.968], [-4.725, -1.569, -13.969], [-8.49, -0.206, -12.082], [-6.631, -11.011, -11.919], [-2.146, -4.322, -11.869], [-4.346, -0.428, -11.829], [-8.537, -5.77, -11.844], [-6.37, -4.332, -11.762], [-10.673, -10.91, -11.761], [-4.275, -5.982, -11.806], [-8.584, -7.589, -9.878], [-4.276, -7.702, -9.82], [-6.463, -9.191, -9.868], [-10.71, -9.139, -9.781], [-8.668, -1.489, -9.728], [-2.166, -3.027, -9.564], [-6.51, -2.968, -9.553], [-4.316, -1.564, -9.504], [-4.323, -6.179, -7.622], [-8.623, -6.182, -7.613], [-6.471, -10.639, -7.611], [-10.804, -10.654, -7.583], [-4.326, -12.191, -7.567], [-6.484, -4.64, -7.531], [-2.143, -4.664, -7.529], [-8.631, -12.133, -7.49], [-8.647, -7.643, -5.405], [-4.324, -7.643, -5.405], [-4.324, -1.529, -5.405], [-8.647, -1.529, -5.405], [-6.486, -3.057, -5.405], [-2.162, -3.057, -5.405], [-6.486, -9.172, -5.405], [-10.809, -9.172, -5.405], [-6.486, -4.586, -3.243], [-2.162, -4.586, -3.243], [-6.486, -10.701, -3.243], [-10.809, -10.701, -3.243], [-8.647, -12.229, -3.243], [-4.324, -12.229, -3.243], [-4.324, -6.115, -3.243], [-8.647, -6.115, -3.243], [-4.324, -1.529, -1.081], [-8.647, -1.529, -1.081], [-4.324, -7.643, -1.081], [-8.647, -7.643, -1.081], [-6.486, -9.172, -1.081], [-10.809, -9.172, -1.081], [-2.162, -3.057, -1.081], [-6.486, -3.057, -1.081], [-6.486, -10.701, 1.081], [-10.809, -10.701, 1.081], [-2.162, -4.586, 1.081], [-6.486, -4.586, 1.081], [-4.324, -6.115, 1.081], [-8.647, -6.115, 1.081], [-4.324, -12.229, 1.081], [-8.647, -12.229, 1.081], [-4.324, -7.643, 3.243], [-8.647, -7.643, 3.243], [-8.647, -1.529, 3.243], [-4.324, -1.529, 3.243], [-2.162, -3.057, 3.243], [-6.486, -3.057, 3.243], [-10.809, -9.172, 3.243], [-6.486, -9.172, 3.243], [-2.162, -4.586, 5.405], [-6.486, -4.586, 5.405], [-10.809, -10.701, 5.405], [-6.486, -10.701, 5.405], [-4.324, -12.229, 5.405], [-8.647, -12.229, 5.405], [-8.647, -6.115, 5.405], [-4.324, -6.115, 5.405], [-8.636, -1.535, 7.546], [-6.488, -9.162, 7.556], [-10.797, -9.163, 7.566], [-2.16, -3.061, 7.566], [-4.318, -7.657, 7.566], [-6.47, -3.069, 7.573], [-8.643, -7.641, 7.569], [-4.318, -1.516, 7.594], [-4.303, -12.141, 9.635], [-6.46, -4.672, 9.693], [-2.156, -4.645, 9.69], [-8.643, -12.177, 9.748], [-6.471, -10.651, 9.737], [-4.292, -6.192, 9.773], [-10.793, -10.638, 9.77], [-8.643, -6.182, 9.791], [-8.632, -1.567, 11.655], [-2.177, -2.974, 11.712], [-6.482, -3.031, 11.723], [-4.335, -1.495, 11.891], [-6.376, -9.146, 11.939], [-10.782, -9.197, 12.029], [-8.592, -7.71, 11.983], [-4.252, -7.593, 12.041], [-6.335, -10.917, 13.918], [-8.583, -5.99, 13.969], [-8.656, -0.437, 13.985], [-4.2, -5.772, 14.005], [-2.03, -4.338, 13.92], [-6.457, -4.321, 14.032], [-10.941, -11.019, 14.078], [-4.151, -0.214, 14.242], [-9.032, -1.575, 16.127], [-5.265, -2.283, 16.132], [-8.935, -9.623, 16.228], [-9.658, -6.425, 16.23], [-2.93, -1.476, 16.349], [-7.236, -5.663, 16.322], [-4.779, -6.114, 16.374], [-5.326, -10.173, 16.376], [-11.475, -9.682, 16.375], [-9.702, -12.091, 16.426], [-9.763, -3.911, 16.45], [-5.357, -12.127, 17.865], [-7.086, -1.62, 17.932], [-3.764, -7.943, 17.841], [-5.348, -4.106, 17.923], [-2.918, -3.279, 17.934], [-7.869, -12.046, 17.957], [-7.084, -9.69, 18.039], [-9.819, -8.13, 18.066], [-7.884, -3.969, 17.951], [-11.53, -11.422, 17.984], [-2.771, -5.666, 18.105], [-7.381, -7.324, 17.999], [-9.673, -6.41, 19.784], [-5.29, -2.382, 19.712], [-5.27, -10.506, 19.773], [-11.435, -9.771, 19.835], [-7.118, -5.638, 19.79], [-2.726, -1.579, 19.722], [-8.916, -9.792, 19.798], [-4.598, -5.7, 19.798], [-8.865, -1.635, 19.731], [-9.654, -12.203, 19.735], [-5.395, -8.081, 19.737], [-9.689, -4.005, 19.821], [-9.754, -8.099, 21.548], [-5.429, -4.02, 21.548], [-1.068, 0.022, 21.558], [-11.48, -11.427, 21.566], [-7.213, -7.343, 21.542], [-2.847, -3.238, 21.528], [-3.625, -8.042, 21.526], [-7.918, -3.961, 21.552], [-7.896, -12.132, 21.53], [-2.821, -5.641, 21.604], [-7.102, -1.582, 21.549], [-7.076, -9.744, 21.542], [-9.636, -6.432, 23.333], [-5.272, -2.349, 23.334], [-5.292, -10.517, 23.333], [-11.399, -9.74, 23.336], [-7.08, -5.658, 23.336], [-2.752, -1.586, 23.337], [-8.877, -9.79, 23.334], [-4.6, -5.718, 23.334], [-8.874, -1.645, 23.334], [-9.679, -12.184, 23.333], [-5.363, -8.118, 23.333], [-9.681, -4.02, 23.332], [-9.751, -8.099, 25.118], [-5.426, -4.021, 25.119], [-1.065, 0.023, 25.11], [-11.478, -11.428, 25.102], [-7.211, -7.343, 25.127], [-2.843, -3.239, 25.142], [-3.622, -8.043, 25.14], [-7.916, -3.962, 25.114], [-7.893, -12.133, 25.136], [-2.819, -5.642, 25.061], [-7.1, -1.584, 25.115], [-7.074, -9.744, 25.124], [-9.668, -6.41, 26.882], [-5.284, -2.383, 26.955], [-5.265, -10.507, 26.895], [-11.43, -9.771, 26.833], [-7.114, -5.638, 26.88], [-2.721, -1.578, 26.948], [-8.912, -9.794, 26.87], [-4.593, -5.702, 26.87], [-8.86, -1.636, 26.935], [-9.65, -12.204, 26.93], [-5.391, -8.081, 26.931], [-9.687, -4.006, 26.845]]}}], "notes_on_the_results": {"notes": ["the search could add or remove atoms at the chemical potentials given, as if from a reservoir, and the interface energy includes what that gained; had the two crystals been their only source, with pure elements left over, the same cells would give 1.03 J/m², or less if those elements reacted in turn", "the calculated gap is 0.2 to 0.4 eV narrower than the measured one"]}, "run_times": ["structure search with the learned potential PET-MAD, 6 runs (133 to 210 atoms): 534 to 1,660 s each on 16 vCPUs (AMD EPYC, Intel Xeon).", "r²SCAN relaxation in our DFT code (133 atoms): 296 s on 16 vCPUs (AMD EPYC).", "r²SCAN single point in our DFT code (133 atoms): 644 s on 16 vCPUs (AMD EPYC).", "r²SCAN relaxation in our DFT code, 3 runs (189 to 210 atoms): 298 to 867 s each on 60 vCPUs (AMD EPYC).", "r²SCAN single point in our DFT code, 3 runs (189 to 210 atoms): 289 to 378 s each on 60 vCPUs (AMD EPYC, Intel Xeon)."]}